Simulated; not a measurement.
{"formula": "CsK(ClO4)2", "space_group": "R-3m", "property": "Seebeck coefficient against doping and temperature", "of": {"carriers": "holes"}, "method": {"name": "Boltzmann equation at a constant relaxation time, on HSE06's bands with spin–orbit coupling, as our own script fitted them to its levels and r²SCAN's", "program": "The DFT code and BoltzTraP2 26.3.1", "known_error": "In our only tests with gaps over 1 eV in r²SCAN, on three oxides and TiCoSb, whose gaps reach 2.2 eV, it fell short of all 14 measured coefficients, typically by a third."}, "notes": ["BoltzTraP2 interpolated the bands from 66 k-points that symmetry leaves distinct, and misses further points near the edges by about 1 meV.", "Each mass is that of one parabolic band with as many holes and the same conductivity or Seebeck coefficient.", "The values without an axis are for grains of all orientations side by side.", "While one sign of carrier conducts, the coefficient depends on how the relaxation time changes with energy, and not on its length. The second set of values has scattering in proportion to the density of states, which in doped crystals missed measurements by more, nearly always falling short, and sometimes had the wrong sign.", "Doping only moves the Fermi level in the static crystal's bands, which is crude at 10²¹ per cm³. Phonon drag and polarons are left out, and whether the crystal can be so doped or so heated isn't calculated.", "The remaining notes are on the crystal's structure and ground state.", "The gap in r²SCAN is typically 20 to 30% too narrow, by our tests."], "caution": "Some of these results are doubtful; see the notes after them.", "values": {"net_doping_per_cm3": [1e+18, 1e+19, 1e+20, 1e+21], "seebeck_coefficient_microvolt_per_K": {"300 K": [838, 640, 442, 245], "600 K": [894, 696, 497, 299], "900 K": [916, 718, 519, 320]}, "seebeck_coefficient_with_scattering_by_density_of_states_microvolt_per_K": {"300 K": [794, 596, 398, 205], "600 K": [874, 675, 477, 280], "900 K": [907, 708, 510, 312]}, "seebeck_coefficient_by_axis_microvolt_per_K": {"a": {"300 K": [862, 663, 465, 267], "600 K": [904, 706, 508, 308], "900 K": [922, 723, 525, 325]}, "c": {"300 K": [800, 601, 403, 206], "600 K": [868, 670, 472, 274], "900 K": [900, 702, 503, 305]}}, "conductivity_over_relaxation_time_1e18_per_ohm_m_s": {"300 K": [0.0017, 0.017, 0.17, 1.6], "600 K": [0.001, 0.01, 0.1, 1.0], "900 K": [0.00075, 0.0075, 0.075, 0.73]}, "conductivity_over_relaxation_time_by_axis_1e18_per_ohm_m_s": {"a": {"300 K": [0.0016, 0.016, 0.16, 1.5], "600 K": [0.0011, 0.011, 0.11, 1.1], "900 K": [0.00083, 0.0083, 0.083, 0.81]}, "c": {"300 K": [0.0019, 0.019, 0.19, 1.7], "600 K": [0.00091, 0.0091, 0.091, 0.86], "900 K": [0.00059, 0.0059, 0.059, 0.57]}}, "fermi_level_below_the_valence_band_top_eV": {"300 K": [-0.2, -0.14, -0.08, -0.02], "600 K": [-0.45, -0.34, -0.22, -0.09], "900 K": [-0.72, -0.54, -0.36, -0.18]}, "conductivity_mass_in_electron_masses": {"300 K": [17, 17, 17, 18], "600 K": [27, 27, 27, 28], "900 K": [38, 38, 38, 39]}, "seebeck_mass_in_electron_masses": {"300 K": [14, 14, 14, 14], "600 K": [11, 11, 11, 11], "900 K": [8.8, 8.8, 8.8, 8.6]}, "highest_power_factor_over_relaxation_time_1e10_W_per_m_K2_s": {"300 K": 9.6, "600 K": 9.0, "900 K": 7.5}, "doping_at_that_power_factor_per_cm3": {"300 K": 1e+21, "600 K": 1e+21, "900 K": 1e+21}, "seebeck_coefficient_at_that_power_factor_microvolt_per_K": {"300 K": 245, "600 K": 299, "900 K": 320}, "gap_of_these_bands_eV": 7.87}, "structure": {"cell": {"a": 5.724, "c": 21.769}, "sites": [["Cs", "3a", 0, 0, 0], ["K", "3b", 0, 0, 0.5], ["Cl", "6c", 0, 0, 0.2342], ["O", "6c", 0, 0, 0.1678], ["O", "18h", 0.1377, 0.8623, 0.2569]], "relaxed_in": "r²SCAN", "starting_structure": "a calculated one from the Materials Project"}, "ground_state": {"method": "r²SCAN", "program": "dft", "energy_above_hull_meV_per_atom": 21, "magnetic_order": "none"}, "notes_on_the_results": {"notes": ["The holes are so heavy that they may hop rather than move in bands, which the calculation assumes.", "The bands are r²SCAN's, corrected by a fit to HSE06's own levels at 45 k-points. Near the edges the fit misses a point that is left out of it by about 1 meV, on average.", "The bands have a gap of 7.87 eV, against a gap of 6.68 eV in r²SCAN with spin–orbit coupling.", "Within 0.3 eV of their top, the valence bands have maxima at Γ (one valley), at Γ (one valley, shared by 2 bands, 0.02 eV lower), at Γ (one valley, 0.07 eV lower) and at the zone-boundary point k = (0, 0, 1.5) (one valley, shared by 2 bands, 0.18 eV lower). Here k is in the reciprocal axes of the conventional cell. Valleys with a barrier of under 15 meV between them count as one.", "The highest power factor is sought among the dopings of 10¹⁷ to 10²¹ per cm³ that give the coefficient the carriers' own sign, and leave the Fermi level within 0.5 eV of the gap. At 300, 600 and 900 K it is still rising at one of those limits."]}, "run_times": {"this_property": ["r²SCAN+SOC single point with band energies, 5 runs (12 atoms, 4×4×4 k-mesh): from 6 s (bands at 12 k-points) to 18 s (bands at 28 k-points) on 16 vCPUs (AMD EPYC), summing to 52 s.", "Gaussian-process model of a hybrid's correction to the bands, 3 runs: 1 to 2 s each on 4 vCPUs (AMD EPYC), summing to 5 s.", "HSE06+SOC single point with band energies, 2 runs (12 atoms, 25 k-points, light settings): 69 s (bands at 18 k-points) and 2.5 min (bands at 22 k-points) on 16 vCPUs (AMD EPYC).", "BoltzTraP2, band interpolation and Boltzmann transport (12 atoms, 8 bands, 66 irreducible k-points): 5 s on 4 vCPUs (AMD EPYC).", "BoltzTraP2, band interpolation and search for valleys (12 atoms, 8 bands, 66 irreducible k-points): 4 s on 4 vCPUs (AMD EPYC).", "Together these used 73 vCPU-minutes."]}}